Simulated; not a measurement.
{"formula": "TaCrP", "space_group": "Pnma", "property": "shifts of the vibrations at Γ with pressure", "method": {"name": "harmonic modes at Γ, from force constants by displacements in r²SCAN, in cells with 2% less and more volume, with the shape and atoms relaxed, in the same magnetic order", "program": "The DFT code, with our own scripts for the modes and their slopes", "known_error": "In our only test on a metal, Sb, the slope was nearly twice the measured one, while in 14 insulators without moments, half of 62 measured slopes, all under 10 cm⁻¹ per GPa, were met within 0.4."}, "notes": ["A Grüneisen parameter is −d ln ν/d ln V, and a slope is that times the frequency over the bulk modulus, both at zero pressure and 0 K.", "In our tests, two codes' Grüneisen parameters differed by up to 0.15 for lines above 170 cm⁻¹, and mostly by up to 0.4 for those from 90 to 150, and none under 90 was compared. For a line near 90 cm⁻¹ that pressure softens fast, they were −5.9 and −4.4.", "In our tests on 20 non-magnetic metals in r²SCAN, 1.5 times the k-points along each axis changed the highest line's Grüneisen parameter by 3% or less in 18, and by 10 and 14% in the other two.", "The k-points can move a metal's low modes far: in our tests a denser mesh raised one by half in one metal, and made a large imaginary one real in another.", "The values leave out spin–orbit coupling.", "The remaining notes are on the crystal's structure and ground state.", "r²SCAN can give a metal moments that are too large, or that the real one lacks, and can choose the wrong order."], "caution": "Some of these results are doubtful; see the notes after them.", "structure": {"cell": {"a": 6.244, "b": 3.512, "c": 7.36}, "sites": [["Ta", "4c", 0.03, 0.25, 0.1719], ["Cr", "4c", 0.1435, 0.25, 0.5614], ["P", "4c", 0.2695, 0.25, 0.8688]], "relaxed_in": "r²SCAN", "starting_structure": "a calculated one from the Materials Project"}, "values": {"highest_mode_slope_cm-1_per_GPa": 3.0, "highest_mode_gruneisen_parameter": 1.66, "least_gruneisen_parameter_of_modes_from_50_cm-1": 1.24, "modes": [{"frequency_cm-1": 112, "symmetry": "Ag", "allowed_in": "Raman", "gruneisen_parameter": 2.0, "slope_cm-1_per_GPa": 1.0, "kinetic_energy_and_motion": "Ta 94%"}, {"frequency_cm-1": 116, "symmetry": "Au", "allowed_in": "neither Raman nor infrared", "gruneisen_parameter": 2.0, "slope_cm-1_per_GPa": 1.0, "kinetic_energy_and_motion": "Ta 98%"}, {"frequency_cm-1": 118, "symmetry": "B1g", "allowed_in": "Raman", "gruneisen_parameter": 1.8, "slope_cm-1_per_GPa": 0.9, "kinetic_energy_and_motion": "Ta 95%"}, {"frequency_cm-1": 121, "symmetry": "B3u", "allowed_in": "infrared", "gruneisen_parameter": 2.2, "slope_cm-1_per_GPa": 1.2, "kinetic_energy_and_motion": "Ta 98%"}, {"frequency_cm-1": 131, "symmetry": "B2g", "allowed_in": "Raman", "gruneisen_parameter": 1.8, "slope_cm-1_per_GPa": 1.0, "kinetic_energy_and_motion": "Ta 96%"}, {"frequency_cm-1": 132, "symmetry": "B1u", "allowed_in": "infrared", "gruneisen_parameter": 2.1, "slope_cm-1_per_GPa": 1.2, "kinetic_energy_and_motion": "Ta 90%"}, {"frequency_cm-1": 136, "symmetry": "Ag", "allowed_in": "Raman", "gruneisen_parameter": 1.7, "slope_cm-1_per_GPa": 1.0, "kinetic_energy_and_motion": "Ta 93%"}, {"frequency_cm-1": 137, "symmetry": "B3g", "allowed_in": "Raman", "gruneisen_parameter": 2.1, "slope_cm-1_per_GPa": 1.2, "kinetic_energy_and_motion": "Ta 100%"}, {"frequency_cm-1": 143, "symmetry": "B2g", "allowed_in": "Raman", "gruneisen_parameter": 2.5, "slope_cm-1_per_GPa": 1.5, "kinetic_energy_and_motion": "Ta 99%"}, {"frequency_cm-1": 183, "symmetry": "Au", "allowed_in": "neither Raman nor infrared", "gruneisen_parameter": 1.99, "slope_cm-1_per_GPa": 1.6, "kinetic_energy_and_motion": "Cr 83%, P 16%"}, {"frequency_cm-1": 201, "symmetry": "B2u", "allowed_in": "infrared", "gruneisen_parameter": 1.81, "slope_cm-1_per_GPa": 1.6, "kinetic_energy_and_motion": "Cr 65%, Ta 29%"}, {"frequency_cm-1": 205, "symmetry": "B3u", "allowed_in": "infrared", "gruneisen_parameter": 1.56, "slope_cm-1_per_GPa": 1.4, "kinetic_energy_and_motion": "Cr 63%, Ta 25%"}, {"frequency_cm-1": 212, "symmetry": "B1u", "allowed_in": "infrared", "gruneisen_parameter": 1.63, "slope_cm-1_per_GPa": 1.5, "kinetic_energy_and_motion": "Cr 54%, Ta 25%, P 21%"}, {"frequency_cm-1": 238, "symmetry": "Ag", "allowed_in": "Raman", "gruneisen_parameter": 1.64, "slope_cm-1_per_GPa": 1.7, "kinetic_energy_and_motion": "Cr 69%, P 26%"}, {"frequency_cm-1": 239, "symmetry": "B1u", "allowed_in": "infrared", "gruneisen_parameter": 1.84, "slope_cm-1_per_GPa": 1.9, "kinetic_energy_and_motion": "Cr 81%"}, {"frequency_cm-1": 248, "symmetry": "B1g", "allowed_in": "Raman", "gruneisen_parameter": 1.65, "slope_cm-1_per_GPa": 1.8, "kinetic_energy_and_motion": "Cr 80%, P 19%"}, {"frequency_cm-1": 251, "symmetry": "B3g", "allowed_in": "Raman", "gruneisen_parameter": 1.51, "slope_cm-1_per_GPa": 1.6, "kinetic_energy_and_motion": "Cr 76%, P 24%"}, {"frequency_cm-1": 282, "symmetry": "Ag", "allowed_in": "Raman", "gruneisen_parameter": 1.24, "slope_cm-1_per_GPa": 1.5, "kinetic_energy_and_motion": "Cr 73%, P 23%"}, {"frequency_cm-1": 283, "symmetry": "B3u", "allowed_in": "infrared", "gruneisen_parameter": 2.04, "slope_cm-1_per_GPa": 2.5, "kinetic_energy_and_motion": "Cr 95%; stretches Cr–P"}, {"frequency_cm-1": 284, "symmetry": "B2g", "allowed_in": "Raman", "gruneisen_parameter": 1.67, "slope_cm-1_per_GPa": 2.0, "kinetic_energy_and_motion": "Cr 83%, P 16%"}, {"frequency_cm-1": 310, "symmetry": "B2g", "allowed_in": "Raman", "gruneisen_parameter": 1.64, "slope_cm-1_per_GPa": 2.2, "kinetic_energy_and_motion": "Cr 86%"}, {"frequency_cm-1": 329, "symmetry": "B3u", "allowed_in": "infrared", "gruneisen_parameter": 2.28, "slope_cm-1_per_GPa": 3.2, "kinetic_energy_and_motion": "P 92%"}, {"frequency_cm-1": 363, "symmetry": "Ag", "allowed_in": "Raman", "gruneisen_parameter": 1.94, "slope_cm-1_per_GPa": 3.0, "kinetic_energy_and_motion": "P 73%, Cr 23%; stretches Cr–P"}, {"frequency_cm-1": 368, "symmetry": "B2g", "allowed_in": "Raman", "gruneisen_parameter": 1.67, "slope_cm-1_per_GPa": 2.6, "kinetic_energy_and_motion": "P 82%, Cr 16%; stretches Cr–P"}, {"frequency_cm-1": 382, "symmetry": "B1u", "allowed_in": "infrared", "gruneisen_parameter": 1.62, "slope_cm-1_per_GPa": 2.7, "kinetic_energy_and_motion": "P 88%; stretches Cr–P"}, {"frequency_cm-1": 394, "symmetry": "B2g", "allowed_in": "Raman", "gruneisen_parameter": 1.73, "slope_cm-1_per_GPa": 2.9, "kinetic_energy_and_motion": "P 86%; stretches Cr–P"}, {"frequency_cm-1": 404, "symmetry": "B3u", "allowed_in": "infrared", "gruneisen_parameter": 1.71, "slope_cm-1_per_GPa": 3.0, "kinetic_energy_and_motion": "P 79%, Cr 20%; stretches Cr–P"}, {"frequency_cm-1": 409, "symmetry": "B2u", "allowed_in": "infrared", "gruneisen_parameter": 1.72, "slope_cm-1_per_GPa": 3.0, "kinetic_energy_and_motion": "P 82%, Cr 15%; stretches Cr–P"}, {"frequency_cm-1": 411, "symmetry": "Au", "allowed_in": "neither Raman nor infrared", "gruneisen_parameter": 1.72, "slope_cm-1_per_GPa": 3.0, "kinetic_energy_and_motion": "P 84%, Cr 16%; stretches Cr–P"}, {"frequency_cm-1": 421, "symmetry": "B1g", "allowed_in": "Raman", "gruneisen_parameter": 1.81, "slope_cm-1_per_GPa": 3.3, "kinetic_energy_and_motion": "P 76%, Cr 20%; stretches Cr–P"}, {"frequency_cm-1": 422, "symmetry": "B3g", "allowed_in": "Raman", "gruneisen_parameter": 1.73, "slope_cm-1_per_GPa": 3.1, "kinetic_energy_and_motion": "P 76%, Cr 24%; stretches Cr–P"}, {"frequency_cm-1": 424, "symmetry": "Ag", "allowed_in": "Raman", "gruneisen_parameter": 1.73, "slope_cm-1_per_GPa": 3.2, "kinetic_energy_and_motion": "P 68%, Cr 32%; stretches Cr–P"}, {"frequency_cm-1": 424, "symmetry": "B1u", "allowed_in": "infrared", "gruneisen_parameter": 1.66, "slope_cm-1_per_GPa": 3.0, "kinetic_energy_and_motion": "P 71%, Cr 29%; stretches Cr–P"}], "bulk_modulus_GPa": 232, "percent_change_of_axes_for_1_percent_of_volume": {"a": 0.33, "b": 0.3, "c": 0.37}}, "ground_state": {"method": "r²SCAN", "program": "dft", "energy_above_hull_meV_per_atom": 0, "magnetic_order": "ferromagnetic"}, "notes_on_the_results": {"notes": ["If it's really a metal, free electrons largely hide the infrared lines.", "A separate calculation of its harmonic spectrum, by frozen waves, found no imaginary mode at its own wavevectors."]}, "run_times": {"this_property": ["r²SCAN relaxation in a fixed cell, 6 runs (12 atoms, 540 k-points, spin-polarised): from 11 s (1 step) to 35 s (4 steps) on 16 vCPUs (AMD EPYC), summing to 2.4 min.", "r²SCAN finite-difference Γ-point phonons with their ground state, 3 runs (12 atoms, 540 k-points, spin-polarised): 13 min each on 16 vCPUs (AMD EPYC), summing to 39 min.", "Together these used 11 vCPU-hours."]}}